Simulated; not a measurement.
{"material": "amorphous SiO₂/largely crystalline HfO₂ with an oxide layer of 50% In and 50% Mo", "family": "dipole layers between amorphous silica and largely crystalline hafnia", "design": {"dopant": "Mo", "codopant": "In", "share": 50}, "added_cations_1e14_per_cm2": {"In": 3.63, "Mo": 3.63}, "method": "Learned potentials made this structure. NEP89 quenched the two films, and PET-MAD relaxed them, and then, with every mass set to 25 u, melted the middle of the stack at 5000 K, held it at 3200 K for 4.5 ps, cooled it to 1400 K in 9 ps and then to 100 K, and relaxed it. r²SCAN at 500 eV (PAW, Γ point, dipole correction) then relaxed it for up to 12 steps, towards 0.12 eV/Å. Atoms tagged 0 stayed where the potentials put them, and those tagged 2 moved as one body. The undoped stacks' and crystalline oxides' values were calculated beforehand in the DFT code, with the same PAW files. A threshold shift is the vacuum step of a blank, which is the same stack with a layer of HfO₂, less this stack's.", "check_against_measurements": "This method missed its check: for six elements, differences between mean shifts were 0.32 V off, where 0.25 was allowed and predicting no change gives 0.44. That supports a large change's direction, and not its size. The other quantities are unchecked. No measured shift was compared for In. No measured shift was compared for Mo.", "limits": "There is no silicon channel, gate metal or fixed charge, and the layer was put at the interface by hand. The potentials have no explicit long-range electrostatics. PET-MAD's energies favour large dipoles more than r²SCAN's do, so it probably exaggerates differences between layers. The slab's free faces can set its gap. The melt's height is fixed by an assumed volume for each oxide, which the added thickness mostly repeats.", "note": "This is one small glass. Its step scatters from glass to glass by 0.6 to 1.2 V, depending on the layer, so only the mean of many is a prediction. A state's shares are as the DFT code divides it among the atoms, and another division would give other shares.", "zero_of_the_shifts": "The blank only adds HfO₂ to HfO₂, which should shift nothing, yet its vacuum step lies 0.26 ± 0.05 V from that of the stack with no layer, for an unknown cause. So the zero of these shifts is unsure by about that much, and those from the blank were mostly more negative than the measured ones. This layer's mean shift is negative from the blank and positive from the stack with no layer, so the calculation doesn't show which way it moves a threshold.", "threshold_shift_of_all_cells_V": {"mean": -0.236, "standard_error": 0.079, "cells": 126, "mean_from_the_stack_with_no_layer": 0.022}, "r2SCAN": {"vacuum_step_hafnia_less_silica_eV": -0.971, "slab_gap_eV": 1.959, "highest_filled_state_shares": {"Si": 0.0, "O": 0.95, "Hf": 0.04, "Mo": 0.0, "In": 0.0}, "lowest_empty_state_shares": {"Si": 0.01, "O": 0.39, "Hf": 0.03, "Mo": 0.57, "In": 0.01}, "threshold_shift_V": -0.941, "largest_force_left_eV_per_angstrom": 0.08, "dopants": {"In": {"effective_coordination_number": 5.01, "oxygen_bond_angstrom": 2.13, "share_of_its_oxygens_on_Si": 0.16, "share_of_its_oxygens_on_Hf": 0.63}, "Mo": {"effective_coordination_number": 4.31, "oxygen_bond_angstrom": 1.81, "share_of_its_oxygens_on_Si": 0.12, "share_of_its_oxygens_on_Hf": 0.53}}, "Si_O_Si_bridges": 45, "oxygens_on_one_Si": 6, "O_O_bonds": 0}, "structure_from_the_learned_potentials": {"cell_angstrom": [10.5, 10.5, 30.0], "elements": "Si Si O O O O Si Si O Si Si Si O O Si O O O O O Si Si Si O Si Si O O Si Si O Si O O O O O Si Si O O O O O O O O O O O Si O Si O O O Si O O O Si O O O O O O O O Si Si O O O O O O O O Hf Hf O Hf Hf O O Hf O O Hf Hf O O O Hf O O O O O O O Hf O O Hf Hf Hf Hf O O Hf Hf O O O Hf Hf O O O O O O Hf O O Hf Hf O O O O Hf O O Hf O O O Hf O Hf O O Mo O O O Mo In O In O O O Mo O O O O O Mo O O In O O In O", "tags": "01010001011101111101010101100000111011110001101110110101101000011001101012222211222222211221121212121111111222211221222111212212121221111122111111111111111111111111111111", "positions_angstrom": [[0.085, 1.847, 6.32], [1.074, 8.177, 9.371], [5.733, 1.923, 8.982], [1.327, 2.172, 11.061], [9.48, 2.924, 5.688], [9.494, 8.159, 6.26], [8.336, 3.964, 6.315], [1.04, 8.581, 12.317], [6.788, 7.422, 6.03], [2.955, 2.199, 11.115], [6.858, 1.72, 10.139], [4.885, 0.05, 11.78], [6.843, 3.628, 5.741], [3.243, 6.65, 11.548], [4.601, 7.489, 11.282], [3.413, 2.748, 12.577], [5.788, 6.553, 11.865], [10.106, 9.287, 12.558], [8.656, 5.58, 6.211], [7.873, 10.279, 12.92], [0.212, 9.227, 6.611], [0.361, 3.484, 11.222], [4.4, 2.756, 8.587], [9.636, 3.297, 12.281], [8.275, 7.118, 6.692], [8.756, 7.35, 9.776], [1.47, 8.928, 10.762], [4.267, 8.167, 5.248], [3.259, 9.254, 5.998], [3.869, 7.798, 8.367], [1.657, 8.867, 5.887], [5.261, 3.991, 6.002], [7.686, 2.33, 13.614], [8.125, 6.154, 10.671], [0.763, 6.97, 12.376], [4.216, 2.88, 5.377], [4.737, 8.957, 11.954], [3.884, 1.824, 13.873], [7.364, 6.305, 12.099], [3.576, 3.144, 9.928], [1.594, 2.156, 5.77], [10.28, 0.24, 6.124], [2.362, 7.375, 8.795], [4.775, 7.802, 9.699], [2.05, 8.917, 13.504], [8.092, 7.309, 8.312], [8.351, 1.584, 9.472], [3.611, 0.71, 10.981], [7.092, 2.988, 11.164], [3.715, 9.208, 7.569], [8.016, 3.413, 12.438], [8.414, 8.742, 10.599], [5.203, 6.975, 5.927], [7.591, 4.912, 12.893], [8.313, 3.641, 7.896], [9.861, 0.883, 14.825], [8.573, 8.975, 12.215], [0.012, 2.103, 7.921], [10.354, 7.137, 9.64], [4.516, 6.73, 7.367], [3.172, 1.799, 6.048], [5.078, 5.465, 5.302], [3.427, 1.845, 7.658], [1.411, 4.641, 11.632], [10.068, 3.719, 9.835], [3.462, 0.288, 5.491], [4.916, 3.97, 7.614], [4.89, 0.678, 13.286], [6.254, 0.459, 10.978], [9.313, 2.744, 8.789], [2.018, 5.949, 12.375], [0.502, 9.185, 8.229], [8.405, 4.143, 19.16], [4.404, 4.172, 22.939], [1.927, 2.416, 24.697], [4.736, 5.921, 24.751], [9.986, 2.414, 24.751], [1.928, 5.919, 24.697], [0.539, 9.363, 20.995], [9.474, 6.004, 19.454], [3.294, 9.418, 23.224], [7.176, 9.42, 24.695], [5.881, 7.667, 24.325], [0.63, 4.163, 24.326], [4.404, 0.669, 22.94], [1.876, 7.669, 22.738], [0.629, 7.665, 24.325], [8.204, 0.686, 18.952], [1.559, 6.116, 16.491], [0.632, 0.664, 24.326], [8.544, 9.417, 23.223], [0.188, 0.525, 19.189], [5.517, 4.138, 19.089], [9.656, 0.666, 22.939], [1.136, 1.132, 15.965], [7.126, 7.665, 22.738], [5.649, 6.927, 18.342], [1.927, 9.416, 24.697], [3.009, 9.466, 21.03], [7.178, 5.92, 24.698], [0.499, 5.873, 20.812], [5.707, 0.912, 18.701], [6.927, 4.088, 20.588], [2.978, 0.768, 18.989], [5.766, 2.363, 20.935], [1.729, 7.698, 20.588], [1.679, 4.196, 20.628], [3.293, 5.92, 23.224], [5.879, 0.667, 24.326], [4.736, 9.417, 24.75], [7.174, 2.416, 24.695], [7.009, 0.088, 17.367], [9.616, 9.352, 19.552], [9.987, 5.915, 24.748], [1.876, 4.168, 22.741], [9.987, 4.496, 15.683], [8.543, 2.414, 23.225], [8.544, 5.915, 23.223], [4.734, 2.421, 24.752], [8.278, 9.51, 21.112], [2.936, 2.434, 21.113], [0.26, 7.7, 19.109], [9.654, 4.163, 22.94], [8.293, 2.328, 21.003], [3.294, 2.42, 23.223], [7.126, 0.667, 22.739], [8.215, 7.668, 19.324], [5.879, 4.169, 24.327], [9.627, 2.377, 19.098], [7.124, 4.169, 22.741], [8.262, 5.864, 21.112], [1.876, 0.67, 22.739], [9.655, 7.666, 22.936], [6.848, 7.667, 20.713], [5.732, 5.982, 20.811], [3.036, 5.902, 21.089], [6.888, 0.746, 20.618], [2.942, 4.223, 19.05], [4.405, 7.669, 22.937], [9.986, 9.415, 24.75], [1.68, 0.657, 20.608], [0.483, 2.58, 20.533], [4.264, 5.763, 19.432], [5.823, 9.366, 20.406], [2.554, 1.243, 14.593], [5.342, 7.271, 16.585], [5.57, 9.177, 17.315], [0.314, 4.544, 18.598], [4.776, 5.574, 16.344], [8.136, 0.774, 14.521], [4.276, 2.438, 19.36], [9.117, 6.538, 17.231], [4.192, 9.55, 19.084], [2.074, 3.39, 16.128], [7.993, 7.596, 12.888], [4.685, 2.835, 14.833], [0.772, 4.522, 16.767], [10.034, 7.933, 15.131], [6.95, 7.269, 15.695], [7.321, 1.531, 16.009], [3.219, 7.613, 19.108], [0.04, 2.324, 17.265], [8.709, 7.888, 16.229], [3.948, 7.948, 15.737], [8.85, 9.259, 17.427], [3.584, 4.483, 15.045], [2.506, 5.726, 13.9], [7.628, 9.704, 15.395], [1.836, 8.08, 15.379], [1.403, 9.82, 16.443]]}, "structure_after_r2SCAN": {"cell_angstrom": [10.5, 10.5, 30.0], "elements": "Si Si O O O O Si Si O Si Si Si O O Si O O O O O Si Si Si O Si Si O O Si Si O Si O O O O O Si Si O O O O O O O O O O O Si O Si O O O Si O O O Si O O O O O O O O Si Si O O O O O O O O Hf Hf O Hf Hf O O Hf O O Hf Hf O O O Hf O O O O O O O Hf O O Hf Hf Hf Hf O O Hf Hf O O O Hf Hf O O O O O O Hf O O Hf Hf O O O O Hf O O Hf O O O Hf O Hf O O Mo O O O Mo In O In O O O Mo O O O O O Mo O O In O O In O", "tags": "01010001011101111101010101100000111011110001101110110101101000011001101012222211222222211221121212121111111222211221222111212212121221111122111111111111111111111111111111", "positions_angstrom": [[0.085, 1.847, 6.32], [1.079, 8.177, 9.366], [5.733, 1.923, 8.982], [1.346, 2.203, 11.105], [9.48, 2.924, 5.688], [9.494, 8.159, 6.26], [8.336, 3.964, 6.315], [1.076, 8.592, 12.303], [6.788, 7.422, 6.03], [2.976, 2.224, 11.132], [6.864, 1.747, 10.135], [4.901, 0.1, 11.825], [6.843, 3.628, 5.741], [3.262, 6.71, 11.524], [4.621, 7.544, 11.277], [3.478, 2.812, 12.555], [5.802, 6.587, 11.828], [10.115, 9.249, 12.49], [8.656, 5.58, 6.211], [7.904, 10.284, 12.881], [0.212, 9.227, 6.611], [0.381, 3.518, 11.22], [4.4, 2.756, 8.587], [9.646, 3.338, 12.279], [8.275, 7.118, 6.692], [8.757, 7.349, 9.771], [1.498, 8.919, 10.749], [4.267, 8.167, 5.248], [3.259, 9.254, 5.998], [3.869, 7.798, 8.367], [1.657, 8.867, 5.887], [5.261, 3.991, 6.002], [7.64, 2.37, 13.564], [8.148, 6.15, 10.672], [0.871, 6.984, 12.498], [4.216, 2.88, 5.377], [4.779, 8.999, 11.982], [3.917, 1.944, 13.885], [7.364, 6.32, 12.083], [3.578, 3.151, 9.923], [1.594, 2.156, 5.77], [10.28, 0.24, 6.124], [2.362, 7.375, 8.795], [4.779, 7.861, 9.693], [2.05, 9.069, 13.471], [8.092, 7.309, 8.312], [8.355, 1.58, 9.469], [3.616, 0.727, 11.023], [7.116, 3.041, 11.121], [3.715, 9.208, 7.569], [8.025, 3.456, 12.406], [8.38, 8.739, 10.576], [5.203, 6.975, 5.927], [7.58, 4.936, 12.889], [8.313, 3.641, 7.896], [9.82, 0.906, 14.694], [8.578, 8.969, 12.185], [0.012, 2.103, 7.921], [10.358, 7.146, 9.665], [4.516, 6.73, 7.367], [3.172, 1.799, 6.048], [5.078, 5.465, 5.302], [3.427, 1.845, 7.658], [1.414, 4.698, 11.594], [10.077, 3.714, 9.832], [3.462, 0.288, 5.491], [4.916, 3.97, 7.614], [4.921, 0.763, 13.324], [6.264, 0.516, 11.013], [9.313, 2.744, 8.789], [2.109, 5.936, 12.391], [0.502, 9.185, 8.229], [8.464, 4.168, 19.057], [4.445, 4.189, 22.823], [1.968, 2.434, 24.581], [4.777, 5.939, 24.635], [10.027, 2.432, 24.635], [1.968, 5.936, 24.581], [0.595, 9.371, 20.864], [9.517, 6.03, 19.332], [3.334, 9.436, 23.108], [7.217, 9.438, 24.579], [5.922, 7.685, 24.209], [0.671, 4.181, 24.21], [4.445, 0.687, 22.824], [1.917, 7.687, 22.622], [0.67, 7.683, 24.209], [8.196, 0.726, 18.828], [1.373, 6.272, 16.185], [0.673, 0.682, 24.21], [8.585, 9.435, 23.108], [0.181, 0.561, 19.098], [5.603, 4.122, 18.956], [9.697, 0.684, 22.823], [1.07, 1.246, 15.851], [7.167, 7.682, 22.622], [5.8, 7.117, 18.374], [1.968, 9.434, 24.581], [3.047, 9.485, 20.928], [7.219, 5.938, 24.582], [0.543, 5.877, 20.669], [5.687, 0.916, 18.615], [6.972, 4.118, 20.479], [2.972, 0.807, 18.908], [5.808, 2.384, 20.842], [1.782, 7.697, 20.449], [1.769, 4.23, 20.532], [3.334, 5.938, 23.108], [5.92, 0.685, 24.21], [4.776, 9.435, 24.634], [7.215, 2.434, 24.58], [6.994, 0.154, 17.279], [9.658, 9.36, 19.449], [10.028, 5.933, 24.632], [1.917, 4.186, 22.625], [9.806, 4.515, 15.483], [8.584, 2.432, 23.109], [8.584, 5.933, 23.107], [4.774, 2.439, 24.636], [8.331, 9.557, 20.998], [2.973, 2.449, 21.015], [0.318, 7.724, 18.974], [9.695, 4.181, 22.824], [8.343, 2.338, 20.889], [3.334, 2.438, 23.108], [7.167, 0.685, 22.623], [8.299, 7.686, 19.26], [5.919, 4.187, 24.211], [9.61, 2.381, 18.978], [7.164, 4.187, 22.625], [8.295, 5.877, 20.995], [1.917, 0.688, 22.623], [9.695, 7.684, 22.82], [6.859, 7.644, 20.575], [5.762, 5.958, 20.676], [3.096, 5.932, 20.922], [6.925, 0.761, 20.537], [2.999, 4.206, 18.936], [4.446, 7.687, 22.821], [10.027, 9.433, 24.634], [1.678, 0.704, 20.494], [0.536, 2.659, 20.331], [4.35, 5.77, 19.192], [5.874, 9.39, 20.316], [2.579, 1.349, 14.575], [5.25, 7.455, 16.622], [5.416, 9.268, 17.2], [0.331, 4.706, 18.324], [4.446, 5.74, 16.85], [8.088, 0.822, 14.45], [4.309, 2.461, 19.283], [9.026, 6.586, 17.086], [4.195, 9.602, 19.072], [1.962, 3.509, 16.008], [7.99, 7.606, 12.881], [4.701, 2.942, 14.878], [0.633, 4.668, 16.514], [9.906, 8.071, 15.047], [6.762, 7.25, 15.635], [7.411, 1.603, 16.004], [3.263, 7.657, 18.955], [-0.049, 2.368, 17.129], [8.568, 7.936, 16.106], [3.884, 7.914, 15.596], [8.731, 9.256, 17.351], [3.648, 4.604, 15.284], [2.703, 5.606, 13.831], [7.486, 9.752, 15.33], [1.764, 8.238, 15.326], [1.312, 9.945, 16.392]]}, "run_times": ["melt and quench of 2 cells with the learned potential PET-MAD, 64 runs (170 atoms): 1,964 to 9,350 s each on 4 vCPUs (AMD EPYC, Intel Xeon).", "r²SCAN relaxation, 128 runs (170 atoms): 116 to 1,309 s each on 16 vCPUs (AMD EPYC, Intel Xeon).", "HSE06 single point, 4 runs (170 atoms): 805 to 995 s each on 16 vCPUs (Intel Xeon)."]}